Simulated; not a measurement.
{"material": "Sn(100) on N-ended TaN(11−21) (ε-TaN structure)", "family": "metal films on conducting carbides and nitrides", "design": {"metal": "Sn(100)", "substrate": "epsilon-TaN(11-21):N"}, "interface": "Sn(100) on N-ended TaN(11−21) (ε-TaN structure)", "metal_structure": "β-tin", "model": "A clean film on a clean face, at 0 K. It is strained to a common cell with at least six of its atoms to a layer, and never to a smaller one or a multiple of that, even where the two lattices match, so it usually meets the face at many different sites. The work of adhesion is the work to part them, or twice the metal's surface energy if that is less. The contact angle follows from it by the Young–Dupré equation.", "method": "r²SCAN+rVV10 with PAW at 450 eV, in the DFT code. The learned potential PET-MAD searched for the face's reconstruction and the film's placing, and DFT relaxed the lowest that it found, with the ceramic's lower half held and the film's outer layers rigid. There is no dipole correction. Each material's crystal and surface energy, and an insulator's band edges, were calculated once beforehand, and aren't among this design's timed runs.", "check_against_measurements": {"summary": "The work of adhesion was compared with published wetting, mostly read at second hand (Samsonov 1980, Xiao 1996, Nicholas 1998, Frage 2002, and others). Nearly all is of liquid drops, whose works were divided by 0.78, the median ratio of the liquids' measured tensions to the calculated surface energies. Only six pairs on these crystals were scored, too few for a verdict. Changes between Ag, Cu, Co and Ni on TiN were 0.89 J/m² off, against 1.68 for predicting none. The one change of substrate was 2.7 J/m² off, against a single doubtful angle for Co on ZrN, so the least change is supported only for a change of metal. On TiN and TiC, Ag, Cu, Co and Sn came out 0.5 to 1.2 J/m² too high. Pairs that reacted in the laboratory or were disputed were left out, though some are allowed here, such as Co on TiC. The angle was not scored, and the height is unchecked. Those six are all on the rock salt structure. Two that were found later, Cu on Mo₂C and Ag on Ti₂SnC, were missed by 0.1 and 0.2 J/m². The second was calculated to wet fully, so its value is just twice silver's surface energy. The other structures are unchecked, as are films of Sb, Bi and compounds.", "properties": {"work of adhesion": {"bar": "missed, with an error in a change of 1.30 J/m² where at most 0.45 was allowed, on 4 independent changes where 8 were needed", "least_change_taken_as_resolved": "1.5 J/m²"}}}, "known_limit": "The work to part is the strained film's, while the metal's surface energy is the unstrained one. The contact angle, the cap on the work of adhesion and any interface energy therefore mix the two, and may be biased where the strain changes the film's area by over 5%, as it does in this cell. The size of that bias wasn't calculated.", "warnings": ["This face's ending names its highest atoms, or an ionic crystal's highest cation, which needn't make up its whole outer plane."], "caution": "Some of these results are doubtful; see the notes after them.", "work_of_adhesion_J_per_m2": 1.19, "work_to_part_J_per_m2": 1.47, "work_to_part_before_sides_relax_J_per_m2": 1.9, "work_to_part_by_PET_MAD_J_per_m2": 1.02, "given_back_as_sides_relax_J_per_m2": {"film": 0.22, "ceramic": 0.2}, "contact_angle_degrees": 0, "metal_surface_energy_J_per_m2": 0.59, "ceramic_surface_energy_mean_of_both_faces_J_per_m2": 3.29, "first_layer_above_highest_ceramic_atom_angstrom": 2.13, "first_layer_to_nearest_ceramic_atom": {"Sn–Ta": {"least_angstrom": 2.86, "mean_angstrom": 3.28, "film_atoms": 12, "film_atoms_near_the_least": 6, "near_means_within_angstrom": 0.35}, "Sn–N": {"least_angstrom": 2.2, "mean_angstrom": 3.05, "film_atoms": 12, "film_atoms_near_the_least": 4, "near_means_within_angstrom": 0.35}}, "in_the_top_angstrom_of_a_cell_of_the_bare_face": "2 N and 1 Ta", "area_angstrom2": 105.0, "film_principal_strains": [0.0057, -0.06], "angle_as_laid_between_film_shortest_in_plane_bond_and_face_shortest_repeat_degrees": 4.7, "k_mesh": [4, 2, 1], "crystals": ["TaN is indexed in P-62m, with a = 5.189 Å, c = 2.904 Å, as DFT relaxed it. It started from the Crystallography Open Database's entry 2106407, which PET-MAD relaxed first."], "structure_relaxed_by_PET_MAD": {"cell_angstrom": [[5.946, 0.0, 0.0], [2.537, 17.658, 0.0], [0.0, 0.0, 30.99]], "elements": ["Ta", "Ta", "Ta", "N", "N", "N", "N", "N", "N", "N", "N", "N", "Ta", "Ta", "Ta", "Ta", "Ta", "Ta", "Ta", "Ta", "Ta", "N", "N", "N", "N", "N", "N", "N", "N", "N", "Ta", "Ta", "Ta", "Ta", "Ta", "Ta", "Ta", "Ta", "Ta", "N", "N", "N", "N", "N", "N", "N", "N", "N", "Ta", "Ta", "Ta", "Ta", "Ta", "Ta", "Ta", "Ta", "Ta", "N", "N", "N", "N", "N", "N", "N", "N", "N", "Ta", "Ta", "Ta", "Ta", "Ta", "Ta", "Ta", "Ta", "Ta", "N", "N", "N", "N", "N", "N", "N", "N", "N", "Ta", "Ta", "Ta", "Ta", "Ta", "Ta", "Sn", "Sn", "Sn", "Sn", "Sn", "Sn", "Sn", "Sn", "Sn", "Sn", "Sn", "Sn", "Sn", "Sn", "Sn", "Sn", "Sn", "Sn", "Sn", "Sn", "Sn", "Sn", "Sn", "Sn", "Sn", "Sn", "Sn", "Sn", "Sn", "Sn", "Sn", "Sn", "Sn", "Sn", "Sn", "Sn", "Sn", "Sn", "Sn", "Sn", "Sn", "Sn", "Sn", "Sn", "Sn", "Sn", "Sn", "Sn"], "positions_angstrom": [[6.687, 13.142, 13.724], [4.988, 1.413, 13.706], [5.933, 7.302, 13.754], [3.738, 15.998, 13.596], [2.061, 4.19, 13.654], [2.954, 10.061, 13.656], [6.424, 15.04, 14.177], [4.64, 3.297, 14.123], [6.031, 9.1, 14.5], [6.214, 17.657, 13.259], [4.55, 5.935, 13.249], [5.377, 11.688, 13.268], [7.746, 16.042, 13.07], [6.032, 4.301, 13.081], [6.894, 10.142, 13.103], [3.358, 12.045, 13.079], [1.654, 0.242, 13.077], [2.502, 6.146, 13.068], [4.796, 14.996, 12.261], [3.096, 3.241, 12.2], [3.899, 9.138, 12.16], [7.582, 11.866, 11.794], [5.885, 0.07, 11.772], [6.74, 5.938, 11.756], [6.549, 15.675, 11.348], [4.87, 3.907, 11.343], [5.7, 9.786, 11.365], [3.92, 13.353, 11.433], [2.221, 1.582, 11.421], [3.064, 7.455, 11.411], [7.804, 13.891, 11.145], [6.109, 2.116, 11.145], [6.948, 7.997, 11.155], [5.528, 11.918, 11.142], [3.83, 0.153, 11.133], [4.684, 6.04, 11.138], [3.393, 16.672, 10.22], [1.71, 4.889, 10.224], [2.552, 10.779, 10.245], [6.176, 13.459, 9.768], [4.484, 1.687, 9.768], [5.33, 7.573, 9.768], [5.161, 17.325, 9.424], [3.47, 5.553, 9.424], [4.315, 11.439, 9.424], [2.493, 15.014, 9.424], [0.802, 3.241, 9.424], [1.648, 9.128, 9.424], [4.092, 13.577, 9.216], [2.4, 1.805, 9.216], [3.246, 7.691, 9.216], [6.356, 15.539, 9.216], [4.664, 3.767, 9.216], [5.51, 9.653, 9.216], [7.059, 12.441, 8.24], [5.368, 0.669, 8.24], [6.214, 6.555, 8.24], [4.784, 15.069, 7.776], [3.093, 3.297, 7.776], [3.938, 9.183, 7.776], [2.9, 13.083, 7.514], [1.209, 1.311, 7.514], [2.055, 7.197, 7.514], [7.015, 16.646, 7.514], [5.324, 4.874, 7.514], [6.17, 10.76, 7.514], [2.683, 15.224, 7.27], [0.992, 3.452, 7.27], [1.837, 9.338, 7.27], [4.927, 17.165, 7.268], [3.236, 5.393, 7.268], [4.081, 11.279, 7.268], [5.708, 14.0, 6.273], [4.017, 2.227, 6.273], [4.863, 8.114, 6.273], [3.295, 16.781, 5.946], [1.604, 5.009, 5.946], [2.45, 10.895, 5.946], [7.468, 14.719, 5.5], [5.776, 2.947, 5.5], [6.622, 8.833, 5.5], [4.743, 12.358, 5.503], [3.052, 0.586, 5.503], [3.898, 6.472, 5.503], [2.627, 12.909, 5.502], [0.936, 1.137, 5.502], [1.782, 7.023, 5.502], [7.224, 16.893, 5.502], [5.533, 5.121, 5.502], [6.379, 11.007, 5.502], [9.439, 18.591, 15.863], [12.336, 18.608, 16.607], [11.07, 24.705, 15.831], [11.466, 30.692, 15.814], [8.125, 24.052, 16.604], [14.409, 30.263, 16.592], [9.075, 15.808, 16.869], [12.046, 15.596, 16.26], [11.652, 21.624, 15.61], [11.561, 27.635, 15.873], [8.818, 21.202, 17.065], [8.521, 27.273, 16.624], [7.503, 15.394, 19.616], [10.503, 15.571, 19.548], [10.372, 21.519, 19.555], [10.187, 27.316, 19.588], [13.27, 21.346, 19.675], [13.153, 27.269, 19.637], [7.844, 18.39, 19.432], [10.806, 18.534, 19.654], [10.665, 24.451, 18.822], [10.665, 30.2, 18.881], [13.624, 24.32, 19.634], [13.578, 30.264, 19.596], [8.936, 18.455, 22.556], [11.909, 18.455, 22.556], [11.764, 24.341, 22.556], [11.618, 30.227, 22.556], [8.79, 24.341, 22.556], [14.592, 30.227, 22.556], [9.752, 15.512, 22.556], [12.725, 15.512, 22.556], [12.58, 21.398, 22.556], [12.434, 27.284, 22.556], [9.607, 21.398, 22.556], [9.461, 27.284, 22.556], [7.522, 15.512, 25.49], [10.495, 15.512, 25.49], [10.35, 21.398, 25.49], [10.204, 27.284, 25.49], [13.323, 21.398, 25.49], [13.178, 27.284, 25.49], [8.193, 18.455, 25.49], [11.166, 18.455, 25.49], [11.02, 24.341, 25.49], [10.875, 30.227, 25.49], [13.994, 24.341, 25.49], [13.848, 30.227, 25.49]]}, "structure_relaxed_by_DFT": {"cell_angstrom": [[5.946, 0.0, 0.0], [2.537, 17.658, 0.0], [0.0, 0.0, 30.99]], "elements": ["Ta", "Ta", "Ta", "N", "N", "N", "N", "N", "N", "N", "N", "N", "Ta", "Ta", "Ta", "Ta", "Ta", "Ta", "Ta", "Ta", "Ta", "N", "N", "N", "N", "N", "N", "N", "N", "N", "Ta", "Ta", "Ta", "Ta", "Ta", "Ta", "Ta", "Ta", "Ta", "N", "N", "N", "N", "N", "N", "N", "N", "N", "Ta", "Ta", "Ta", "Ta", "Ta", "Ta", "Ta", "Ta", "Ta", "N", "N", "N", "N", "N", "N", "N", "N", "N", "Ta", "Ta", "Ta", "Ta", "Ta", "Ta", "Ta", "Ta", "Ta", "N", "N", "N", "N", "N", "N", "N", "N", "N", "Ta", "Ta", "Ta", "Ta", "Ta", "Ta", "Sn", "Sn", "Sn", "Sn", "Sn", "Sn", "Sn", "Sn", "Sn", "Sn", "Sn", "Sn", "Sn", "Sn", "Sn", "Sn", "Sn", "Sn", "Sn", "Sn", "Sn", "Sn", "Sn", "Sn", "Sn", "Sn", "Sn", "Sn", "Sn", "Sn", "Sn", "Sn", "Sn", "Sn", "Sn", "Sn", "Sn", "Sn", "Sn", "Sn", "Sn", "Sn", "Sn", "Sn", "Sn", "Sn", "Sn", "Sn"], "positions_angstrom": [[6.645, 13.15, 13.741], [4.835, 1.397, 13.705], [5.837, 7.256, 13.702], [3.763, 16.076, 13.604], [2.071, 4.22, 13.625], [2.915, 10.135, 13.64], [6.346, 15.083, 14.073], [4.592, 3.345, 14.03], [5.552, 9.156, 14.099], [6.195, 17.564, 13.183], [4.565, 5.829, 13.232], [5.382, 11.719, 13.249], [7.754, 16.037, 13.033], [6.048, 4.244, 13.036], [6.882, 10.147, 13.045], [3.327, 12.097, 13.085], [1.639, 0.313, 13.127], [2.5, 6.187, 13.085], [4.803, 15.029, 12.263], [3.118, 3.231, 12.203], [3.97, 9.122, 12.252], [7.603, 11.855, 11.767], [5.909, 0.092, 11.788], [6.763, 5.963, 11.775], [6.548, 15.673, 11.313], [4.866, 3.913, 11.303], [5.703, 9.792, 11.321], [3.927, 13.368, 11.408], [2.226, 1.578, 11.387], [3.089, 7.477, 11.403], [7.803, 13.884, 11.139], [6.115, 2.108, 11.133], [6.964, 7.991, 11.13], [5.534, 11.929, 11.141], [3.835, 0.147, 11.119], [4.694, 6.038, 11.133], [3.382, 16.679, 10.224], [1.693, 4.904, 10.216], [2.541, 10.787, 10.223], [6.176, 13.459, 9.768], [4.484, 1.687, 9.768], [5.33, 7.573, 9.768], [5.161, 17.325, 9.424], [3.47, 5.553, 9.424], [4.315, 11.439, 9.424], [2.493, 15.014, 9.424], [0.802, 3.241, 9.424], [1.648, 9.128, 9.424], [4.092, 13.577, 9.216], [2.4, 1.805, 9.216], [3.246, 7.691, 9.216], [6.356, 15.539, 9.216], [4.664, 3.767, 9.216], [5.51, 9.653, 9.216], [7.059, 12.441, 8.24], [5.368, 0.669, 8.24], [6.214, 6.555, 8.24], [4.784, 15.069, 7.776], [3.093, 3.297, 7.776], [3.938, 9.183, 7.776], [2.9, 13.083, 7.514], [1.209, 1.311, 7.514], [2.055, 7.197, 7.514], [7.015, 16.646, 7.514], [5.324, 4.874, 7.514], [6.17, 10.76, 7.514], [2.683, 15.224, 7.27], [0.992, 3.452, 7.27], [1.837, 9.338, 7.27], [4.927, 17.165, 7.268], [3.236, 5.393, 7.268], [4.081, 11.279, 7.268], [5.708, 14.0, 6.273], [4.017, 2.227, 6.273], [4.863, 8.114, 6.273], [3.295, 16.781, 5.946], [1.604, 5.009, 5.946], [2.45, 10.895, 5.946], [7.468, 14.719, 5.5], [5.776, 2.947, 5.5], [6.622, 8.833, 5.5], [4.743, 12.358, 5.503], [3.052, 0.586, 5.503], [3.898, 6.472, 5.503], [2.627, 12.909, 5.502], [0.936, 1.137, 5.502], [1.782, 7.023, 5.502], [7.224, 16.893, 5.502], [5.533, 5.121, 5.502], [6.379, 11.007, 5.502], [9.035, 18.604, 15.982], [11.882, 18.69, 16.253], [11.294, 24.74, 15.788], [11.52, 30.712, 15.82], [8.315, 24.343, 16.593], [14.454, 30.392, 16.608], [9.002, 15.822, 16.81], [11.97, 15.7, 16.157], [11.677, 21.707, 15.578], [11.539, 27.716, 15.882], [8.834, 21.42, 16.912], [8.553, 27.384, 16.418], [7.692, 15.645, 19.484], [10.686, 15.781, 19.416], [10.491, 21.684, 19.391], [10.436, 27.475, 19.389], [13.405, 21.536, 19.489], [13.402, 27.488, 19.463], [8.272, 18.617, 19.484], [11.257, 18.734, 19.147], [10.863, 24.597, 18.762], [10.75, 30.389, 18.858], [13.799, 24.517, 19.524], [13.678, 30.463, 19.508], [9.152, 18.671, 22.402], [12.125, 18.671, 22.402], [11.98, 24.557, 22.402], [11.834, 30.443, 22.402], [9.006, 24.557, 22.402], [14.807, 30.443, 22.402], [9.968, 15.728, 22.402], [12.941, 15.728, 22.402], [12.796, 21.614, 22.402], [12.65, 27.5, 22.402], [9.822, 21.614, 22.402], [9.677, 27.5, 22.402], [7.738, 15.728, 25.336], [10.711, 15.728, 25.336], [10.566, 21.614, 25.336], [10.42, 27.5, 25.336], [13.539, 21.614, 25.336], [13.393, 27.5, 25.336], [8.409, 18.671, 25.336], [11.382, 18.671, 25.336], [11.236, 24.557, 25.336], [11.091, 30.443, 25.336], [14.21, 24.557, 25.336], [14.064, 30.443, 25.336]]}, "work_of_adhesion_is_capped": "The calculated work to part is larger than the metal's own work of cohesion, so the work of adhesion is the latter. The work to part is the interface's, and a margin of under about 0.1 J/m² doesn't settle which would break first.", "notes_on_the_results": {"warnings": ["The first layer has been pulled out of shape. For 1 of its 12 Sn, the nearest atom of the film's other layers is 3.99 Å away, against 3.03 Å as it was laid. Parting the film just behind that layer wasn't calculated."]}, "run_times": ["search of a film's placings with PET-MAD (138 atoms): 156 s on 16 vCPUs (AMD EPYC).", "r²SCAN+rVV10 relaxation of a slab, 5 runs (48 to 138 atoms): 61 to 1,580 s each on 16 vCPUs (AMD EPYC, Intel Xeon)."]}